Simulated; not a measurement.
{"formula": "Ba2CaO2F2", "space_group": "I4/mmm", "property": "effective masses", "method": {"name": "r²SCAN without spin–orbit coupling or phonons, as the bare bands' conductivity masses, averaged over each edge's carriers at 300 K", "program": "The DFT code and BoltzTraP2 26.3.1", "known_error": "In our tests against HSE06 with spin–orbit coupling, r²SCAN's mean masses were 8% off for the electrons of 12 semiconductors and 13% off for the holes of nine, which were mostly too light."}, "notes": ["A carrier's mass is the harmonic mean over directions.", "The distance to the next band is the least at one k-point, among the states within 0.1 eV of the edge.", "Values are capped at 50 mₑ. A heavier mass is only rough, and the interpolation's noise can make it far too light.", "Coordinates of k are in the reciprocal axes of the conventional cell.", "The remaining notes are on the crystal's structure and ground state.", "The gap in r²SCAN is typically 20 to 30% too narrow, by our tests."], "values": {"electron_mass_mₑ": 0.52, "electron_masses_by_direction_mₑ": {"in the ab plane": 0.49, "along c": 0.6}, "electron_density_of_states_mass_mₑ": 0.51, "effective_density_of_conduction_states_at_300_K_per_cm3": 9.2e+18, "conduction_bottom_at": "Γ", "distance_to_the_next_conduction_band_eV": 1.16, "hole_mass_mₑ": 1.4, "hole_masses_by_direction_mₑ": {"in the ab plane": 0.96, "along c": "over 50"}, "hole_density_of_states_mass_mₑ": 5.2, "effective_density_of_valence_states_at_300_K_per_cm3": 3e+20, "valence_top_at": "zone-boundary point k = (0, 0, 1)", "distance_to_the_next_valence_band_eV": 0.0}, "structure": {"cell": {"a": 4.445, "c": 13.334}, "sites": [["Ba", "4e", 0, 0, 0.3749], ["Ca", "2a", 0, 0, 0], ["O", "4c", 0, 0.5, 0], ["F", "4e", 0, 0, 0.1795]], "relaxed_in": "r²SCAN", "starting_structure": "a calculated one from the Alexandria database"}, "ground_state": {"method": "r²SCAN", "program": "dft", "energy_above_hull_meV_per_atom": 96, "magnetic_order": "none"}, "notes_on_the_results": {"notes": ["The valence band comes within 0.02 eV of its top at Γ too.", "Holes, whose edge lies at the zone-boundary point k = (0, 0, 1): 0.96 mₑ in the ab plane and 980 along c, with a harmonic mean of 1.44. Their band comes within 0.02 eV of that edge at Γ, where the gap counts as direct. Their density-of-states mass, with all bands and valleys, is 5.20 mₑ. Two bands meet at the edge, to within 5 meV."]}, "run_times": {"this_property": ["r²SCAN single point with band energies, 5 runs (7 atoms, 75 k-points): from 5 s (bands at 1 k-point) to 10 s (bands at 185 k-points) on 4 vCPUs (AMD EPYC), summing to 39 s.", "r²SCAN single point with band energies, 2 runs (7 atoms, 75 k-points, bands at 320 k-points): 6 to 8 s each on 16 vCPUs (AMD EPYC).", "BoltzTraP2, band interpolation and Boltzmann transport (7 atoms, 3 bands, 461 irreducible k-points): 19 s on 4 vCPUs (AMD EPYC).", "Together these used 7.6 vCPU-minutes."]}}